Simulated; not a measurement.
{"formula": "CaSnO3", "space_group": "Pnma", "property": "phonon spectrum", "method": {"name": "harmonic phonons by finite displacements in r²SCAN", "program": "The DFT code for the forces and phonopy 4.13 for the interpolation, with our own scripts for the force constants and sums", "known_error": "In our tests of r²SCAN on insulators without moments, the highest optical frequency at Γ, without any longitudinal shift, was typically 1.3% from the measured one (91 crystals) and the entropy at 298 K 1.2% (62), with nine in ten within about 6 and 4%, but one soft polar mode was 30% too low."}, "notes": ["The force constants are from frozen waves at 8 distinct wavevectors, on a superlattice that is at least 11 Å across.", "The LO–TO splitting is from Born charges and ε∞ found by perturbation theory with r²SCAN.", "The optical frequencies at Γ are without the shift of the longitudinal modes.", "The sums over the modes are given whether or not the crystal survives to each temperature, and leave out anharmonicity and thermal expansion.", "An instability between the calculated wavevectors could be missed, as could a weak one to a uniform strain.", "The Debye temperature is that of a Debye spectrum with the same mean frequency, and can lie far from the usual one, which rests on the sound waves.", "The dispersion's lines are in the reciprocal axes of the conventional cell, and run from Γ up to the wave that doubles the primitive cell. A point with * is interpolated, which is least sure for the lowest branches, and can make a real mode imaginary. At ζ = 0 the longitudinal modes have their shift for that direction.", "Wavevectors q are in the reciprocal axes of the conventional cell.", "The values leave out spin–orbit coupling.", "The remaining notes are on the crystal's structure and ground state.", "The gap in r²SCAN is typically 20 to 30% too narrow, by our tests."], "values": {"has_imaginary_modes": false, "highest_frequency_cm-1": 726, "optical_frequencies_at_gamma_cm-1": [103, 113, 143, 150, 153, 158, 160, 172, 173, 173, 184, 187, 196, 206, 210, 220, 223, 228, 236, 239, 256, 263, 264, 264, 272, 273, 283, 300, 302, 303, 322, 351, 356, 362, 368, 369, 374, 392, 424, 426, 427, 436, 439, 473, 493, 499, 499, 509, 605, 609, 616, 621, 628, 641, 683, 711, 725], "highest_longitudinal_frequency_at_gamma_cm-1": 726, "frequencies_at_zone_boundary_cm-1": {"q = (0, 1/2, 0)": [75, 75, 83, 83, 128, 128, 140, 140, 159, 159, 179, 179, 185, 185, 196, 196, 207, 207, 217, 217, 231, 231, 237, 237, 268, 268, 274, 274, 297, 297, 305, 305, 308, 308, 356, 356, 360, 360, 384, 384, 420, 420, 430, 430, 458, 458, 484, 484, 504, 504, 553, 553, 613, 613, 633, 633, 700, 700, 722, 722], "q = (1/2, 0, 1/2)": [94, 94, 101, 101, 137, 137, 143, 143, 153, 153, 156, 156, 157, 157, 190, 190, 213, 213, 218, 218, 225, 225, 227, 227, 242, 242, 269, 269, 321, 321, 322, 322, 327, 327, 366, 366, 376, 376, 381, 381, 410, 410, 411, 411, 475, 475, 495, 495, 501, 501, 604, 604, 621, 621, 623, 623, 691, 691, 707, 707], "q = (0, 0, 1/2)": [100, 100, 106, 106, 133, 133, 133, 133, 140, 140, 149, 149, 188, 188, 201, 201, 215, 215, 219, 219, 222, 222, 248, 248, 249, 249, 272, 272, 294, 294, 297, 297, 336, 336, 351, 351, 365, 365, 383, 383, 407, 407, 407, 407, 480, 480, 506, 506, 537, 537, 561, 561, 574, 574, 616, 616, 717, 717, 720, 720], "q = (1/2, 1/2, 0)": [104, 104, 104, 104, 127, 127, 127, 127, 152, 152, 152, 152, 199, 199, 199, 199, 216, 216, 216, 216, 237, 237, 237, 237, 268, 268, 268, 268, 298, 298, 298, 298, 340, 340, 340, 340, 382, 382, 382, 382, 410, 410, 410, 410, 472, 472, 472, 472, 572, 572, 572, 572, 582, 582, 582, 582, 723, 723, 723, 723], "q = (1/2, 0, 0)": [104, 104, 106, 106, 129, 129, 140, 140, 144, 144, 170, 170, 181, 181, 191, 191, 193, 193, 215, 215, 238, 238, 239, 239, 259, 259, 281, 281, 302, 302, 309, 309, 324, 324, 358, 358, 359, 359, 403, 403, 406, 406, 421, 421, 447, 447, 492, 492, 539, 539, 574, 574, 591, 591, 615, 615, 717, 717, 719, 719], "q = (0, 1/2, 1/2)": [109, 109, 113, 113, 117, 117, 131, 131, 148, 148, 152, 152, 184, 184, 200, 200, 211, 211, 215, 215, 237, 237, 243, 243, 251, 251, 268, 268, 290, 290, 300, 300, 336, 336, 347, 347, 373, 373, 374, 374, 405, 405, 409, 409, 490, 490, 493, 493, 560, 560, 569, 569, 571, 571, 582, 582, 723, 723, 723, 723], "q = (1/2, 1/2, 1/2)": [119, 119, 119, 119, 134, 134, 134, 134, 146, 146, 146, 146, 171, 171, 171, 171, 208, 208, 208, 208, 227, 227, 227, 227, 276, 276, 276, 276, 321, 321, 321, 321, 335, 335, 335, 335, 378, 378, 378, 378, 409, 409, 409, 409, 485, 485, 485, 485, 553, 553, 553, 553, 617, 617, 617, 617, 707, 707, 707, 707]}, "dispersion_cm-1": {"(ζ, 0, 0)": {"ζ = 0": [0, 0, 0, 103, 113, 148, 150, 153, 158, 160, 172, 173, 173, 184, 187, 196, 210, 213, 222, 223, 228, 236, 239, 256, 263, 264, 264, 272, 273, 283, 300, 303, 322, 351, 356, 362, 368, 369, 374, 392, 411, 426, 427, 436, 439, 441, 473, 499, 499, 509, 511, 605, 609, 621, 628, 641, 683, 711, 725, 726], "ζ = 1/4*": [58, 60, 103, 118, 126, 136, 137, 145, 145, 159, 159, 168, 177, 183, 183, 197, 197, 210, 215, 223, 225, 234, 247, 248, 252, 264, 280, 284, 288, 296, 297, 312, 317, 341, 353, 358, 365, 365, 383, 398, 409, 420, 427, 430, 436, 446, 480, 505, 510, 523, 538, 581, 605, 618, 619, 628, 700, 713, 724, 724], "ζ = 1/2": [104, 104, 106, 106, 129, 129, 140, 140, 144, 144, 170, 170, 181, 181, 191, 191, 193, 193, 215, 215, 238, 238, 239, 239, 259, 259, 281, 281, 302, 302, 309, 309, 324, 324, 358, 358, 359, 359, 403, 403, 406, 406, 421, 421, 447, 447, 492, 492, 539, 539, 574, 574, 591, 591, 615, 615, 717, 717, 719, 719]}, "(0, ζ, 0)": {"ζ = 0": [0, 0, 0, 103, 125, 143, 150, 153, 158, 172, 173, 173, 184, 187, 193, 196, 206, 210, 220, 223, 228, 239, 256, 263, 264, 264, 271, 272, 281, 283, 300, 302, 303, 323, 351, 356, 362, 368, 369, 392, 424, 426, 427, 436, 439, 473, 478, 493, 499, 499, 509, 605, 609, 616, 628, 641, 683, 711, 716, 725], "ζ = 1/4*": [40, 44, 74, 98, 112, 133, 144, 152, 166, 172, 174, 180, 180, 189, 192, 194, 204, 206, 218, 221, 229, 231, 247, 256, 260, 270, 273, 285, 287, 289, 294, 301, 310, 319, 355, 356, 361, 363, 374, 391, 421, 424, 425, 436, 444, 469, 480, 490, 500, 507, 516, 590, 610, 615, 629, 639, 688, 711, 716, 725], "ζ = 1/2": [75, 75, 83, 83, 128, 128, 140, 140, 159, 159, 179, 179, 185, 185, 196, 196, 207, 207, 217, 217, 231, 231, 237, 237, 268, 268, 274, 274, 297, 297, 305, 305, 308, 308, 356, 356, 360, 360, 384, 384, 420, 420, 430, 430, 458, 458, 484, 484, 504, 504, 553, 553, 613, 613, 633, 633, 700, 700, 722, 722]}, "(0, 0, ζ)": {"ζ = 0": [0, 0, 0, 103, 113, 143, 151, 153, 158, 160, 172, 173, 173, 184, 187, 206, 210, 212, 220, 223, 228, 236, 256, 261, 263, 264, 272, 273, 278, 283, 300, 302, 303, 323, 351, 356, 362, 369, 374, 374, 424, 426, 427, 436, 439, 473, 493, 499, 499, 509, 516, 605, 609, 616, 621, 628, 683, 711, 724, 725], "ζ = 1/4*": [55, 59, 99, 116, 125, 137, 137, 141, 148, 152, 155, 164, 170, 183, 185, 192, 203, 217, 223, 232, 234, 237, 253, 254, 259, 260, 270, 276, 281, 290, 300, 305, 315, 319, 357, 358, 365, 368, 371, 379, 404, 413, 421, 429, 454, 487, 494, 507, 514, 518, 533, 585, 596, 605, 613, 620, 704, 712, 722, 724], "ζ = 1/2": [100, 100, 106, 106, 133, 133, 133, 133, 140, 140, 149, 149, 188, 188, 201, 201, 215, 215, 219, 219, 222, 222, 248, 248, 249, 249, 272, 272, 294, 294, 297, 297, 336, 336, 351, 351, 365, 365, 383, 383, 407, 407, 407, 407, 480, 480, 506, 506, 537, 537, 561, 561, 574, 574, 616, 616, 717, 717, 720, 720]}}, "density_of_states": {"bin_width_cm-1": 40, "percent_of_modes": [0, 1, 5, 11, 9, 11, 8, 8, 6, 7, 6, 3, 5, 3, 4, 5, 0, 5, 2]}, "mean_frequency_cm-1": 338, "mean_frequency_by_element_cm-1": {"Ca": 216, "Sn": 218, "O": 418}, "debye_temperature_of_the_mean_frequency_K": 648, "widest_gap_cm-1": 42, "branch_groups": [{"branches": 56, "range_cm-1": [0, 641], "kinetic_energy_percent": {"O": 57, "Ca": 21, "Sn": 21}}, {"branches": 4, "range_cm-1": [683, 726], "kinetic_energy_percent": {"O": 96}}], "zero_point_energy_meV_per_atom": 62.8, "vibrational_free_energy_meV_per_atom": {"50 K": 63, "100 K": 61, "200 K": 53, "298 K": 36, "600 K": -51, "1000 K": -222}, "vibrational_entropy_J_per_K_mol_atoms": {"50 K": 0.8, "100 K": 4.2, "200 K": 12.5, "298 K": 19.6, "600 K": 34.8, "1000 K": 47.0}, "isochoric_heat_capacity_J_per_K_mol_atoms": {"50 K": 2.4, "100 K": 8.0, "200 K": 15.8, "298 K": 19.6, "600 K": 23.3, "1000 K": 24.3}, "isochoric_specific_heat_at_298_K_J_per_g_K": 0.474, "mean_on_site_force_constant_N_per_m": {"Ca": 129, "Sn": 427, "O": 193}, "rms_displacement_along_one_axis_at_298_K_Å": {"Ca": 0.081, "Sn": 0.054, "O": 0.081}, "rms_displacement_along_one_axis_at_0_K_Å": {"Ca": 0.048, "Sn": 0.029, "O": 0.057}, "rms_displacement_by_axis_at_298_K_Å": {"Ca": {"a": 0.076, "b": 0.086, "c": 0.08}, "Sn": {"a": 0.053, "b": 0.053, "c": 0.055}, "O": {"a": 0.08, "b": 0.084, "c": 0.08}}}, "measured": ["Measured: standard entropy 83.7 J/(mol K) (298 K).", "Measured: standard entropy 83.7 J/(mol K), or 16.7 J/(K·mol of atoms) (298 K)."], "structure": {"cell": {"a": 5.684, "b": 7.894, "c": 5.513}, "sites": [["Ca", "4c", 0.0533, 0.25, 0.4859], ["Sn", "4a", 0, 0, 0], ["O", "4c", 0.4614, 0.25, 0.6036], ["O", "8d", 0.2013, 0.5543, 0.6979]], "relaxed_in": "r²SCAN", "starting_structure": "a measured one from the Crystallography Open Database"}, "ground_state": {"method": "r²SCAN", "program": "dft", "energy_above_hull_meV_per_atom": 0, "magnetic_order": "none"}, "notes_on_the_results": {"notes": ["The zone's boundary is listed only where a wave doubles the cell. The softest mode there has 60% of its kinetic energy on Sn, 23% on O and 17% on Ca, and moves the atoms mostly along c."]}, "run_times": {"this_property": ["r²SCAN single point (20 atoms, 64 k-points): 18 s on 4 vCPUs (AMD EPYC).", "r²SCAN single point, 80 runs: from 8 s (20 atoms, 64 k-points) to 39 s (40 atoms, 32 k-points) on 16 vCPUs, summing to 26 min.", "r²SCAN DFPT permittivity and Born charges with their ground state (20 atoms, 36 k-points, further k-points of its own for the field's response): 19 s on 16 vCPUs (AMD EPYC).", "phonopy, phonon spectrum and thermal properties from given force constants (20 atoms): 7 s on 4 vCPUs (Intel Xeon).", "phonopy, phonon density of states from given force constants (20 atoms): 2 s on 4 vCPUs (Intel Xeon).", "phonopy, phonon dispersion from given force constants (20 atoms): 2 s on 4 vCPUs (AMD EPYC).", "Together these used 6.9 vCPU-hours."]}}